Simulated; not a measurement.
{"formula": "K4BaNp3O12", "space_group": "Im-3m", "property": "relaxed structure and formation energy", "method": {"name": "r²SCAN", "program": "dft", "known_error": "On compounds of Pa to Cm in our tests, with or without rVV10, it missed over 50 measured formation enthalpies by 0.07 to 0.08 eV per atom and 147 volumes by 2.2% on average."}, "notes": ["A learned potential took the relaxation's first steps, and DFT finished it. No distortion of lower symmetry was looked for, except any that an order of spins or orbitals brings, so the crystal may be unstable against one.", "The values with spin–orbit coupling rest on a further run, with no atom moved and the spins started along c. All the others leave it out. With Pa to Cm we haven't tested the coupling's effect on the formation energy against measurement, and it can differ much between functionals and between programs.", "The hull is built from a list of measured and predicted phases of these elements, in the same method. Most of those were relaxed by a learned potential and then loosely by DFT, which in a few left the potential's cell as it was.", "In our tests the cohesive energies of Th to Cm missed by up to 1 eV per atom.", "A label such as O1 counts that element's sites, in the structure's order.", "The formation energy is relative to bcc K, bcc Ba, α-Np and O₂ molecules.", "Our list of phases has no other structure of this formula, so none was compared.", "A partly filled 5f shell has several states in r²SCAN, and a calculation can end in one that is up to 0.1 eV per atom above the lowest, with another gap and another ranking of the magnetic orders.", "The moments on neptunium are the spins alone, without the orbital moment, which opposes the spin and is usually as large or larger. The real moments on neptunium, and their order, may be quite different, or they may vanish.", "Neptunium has no stable isotope, so this crystal is radioactive.", "Its gap is called direct or indirect in the zone of the magnetic cell, which is twice as large as the crystal's primitive cell and folds its bands. r²SCAN puts the filled 5f levels of neptunium too high and the empty ones too low, so the real gap may be much wider than r²SCAN's, as it was by 1.5 to 2 eV in our tests of three dioxides.", "With spin–orbit coupling a gap in r²SCAN is usually too narrow, so it needn't be nearer the real one than the gap without.", "r²SCAN can choose the wrong magnetic order, or give one to a crystal that really has none."], "caution": "Some of these results are doubtful; see the notes after them.", "structure": {"cell": {"a": 8.76}, "sites": [["K", "8c", 0.25, 0.25, 0.25], ["Ba", "2a", 0, 0, 0], ["Np", "6b", 0, 0.5, 0.5], ["O", "12d", 0.25, 0, 0.5], ["O", "12e", 0.2851, 0, 0]], "relaxed_in": "r²SCAN", "before_relaxation": {"source": "a calculated one from the Alexandria database", "space_group": "Im-3m", "cell": {"a": 8.855}, "sites": [["K", "8c", 0.25, 0.25, 0.25], ["Ba", "2a", 0, 0, 0], ["Np", "6b", 0, 0.5, 0.5], ["O", "12d", 0.25, 0, 0.5], ["O", "12e", 0.285, 0, 0]]}}, "values": {"formation_energy_eV_per_atom": -2.85, "energy_above_hull_meV_per_atom": 41, "cohesive_energy_eV_per_atom": 5.48, "band_gap_eV": 1.72, "gap_is_direct": true, "least_direct_gap_eV": 1.72, "density_g_per_cm3": 5.91, "volume_Å3_per_atom": 16.81, "magnetic_order": "antiferromagnetic", "kind_of_order_is_decided_in_this_method": true, "net_moment_μB_per_formula_unit": 0.0, "formation_energy_with_spin_orbit_eV_per_atom": -2.885, "band_gap_with_spin_orbit_eV": 1.19, "dimensions_of_bonding": 3, "is_polar": false, "nearest_neighbours_Å": {"Np–O": 1.88, "Ba–O": 2.5, "K–O": 3.1}, "neighbours": {"K": "12 O (6 at 3.10 and 6 at 3.11 Å) [KO₁₂ cuboctahedron]", "Ba": "6 O at 2.50 Å [BaO₆ octahedron]", "Np": "6 O (2 at 1.88 and 4 at 2.19 Å, the nearest two 180° apart) [NpO₆ octahedron, uneven bonds]", "O1": "2 Np at 2.19 Å (180° apart) and 4 K at 3.10 Å", "O2": "1 Np at 1.88 Å, 1 Ba at 2.50 Å and 4 K at 3.11 Å"}, "shortest_distances_of_other_pairs_Å": {"K–Ba": 3.79, "K–Np": 3.79}, "lowest_mixture_of_other_formulas": [{"formula": "K2NpO4", "space_group": "I4/mmm", "share_of_atoms": 0.7, "formation_energy_eV_per_atom": -2.722, "structure_is_from": "the Materials Project"}, {"formula": "BaNpO4", "space_group": "Pbcm", "share_of_atoms": 0.3, "formation_energy_eV_per_atom": -3.286, "structure_is_from": "the Materials Project"}], "energy_above_that_mixture_meV_per_atom": 41}, "notes_on_the_results": {"notes": ["Through its 6 O, Ba shares corners with 6 Np. Through its 6 O, Np shares corners with 2 Ba and 4 Np (Np–O–Np 180°). That count leaves out K.", "Its band edges weren't searched for again with spin–orbit coupling, so its gap with that may be too wide."]}, "run_times": {"relaxation_and_ground_state": ["The learned potential PET-OMat, first guess at the structure, which DFT may not use (20 atoms): 9 s on 4 vCPUs (AMD EPYC).", "r²SCAN single point, 9 runs: from 7 s (20 atoms, 3×3×3 k-mesh, light settings) to 99 s (20 atoms, 108 k-points, spin-polarised) on 4 vCPUs, summing to 7.4 min.", "r²SCAN single point, 5 runs (spin-polarised): from 14 s (20 atoms, 3×3×3 k-mesh) to 45 s (40 atoms, 16 k-points, light settings) on 16 vCPUs (Intel Xeon), summing to 2.5 min.", "r²SCAN relaxation (20 atoms, 3×3×3 k-mesh, spin-polarised, 4 steps): 54 s on 4 vCPUs (AMD EPYC).", "r²SCAN single point with band energies, 3 runs (40 atoms, spin-polarised): from 27 s (3×3×3 k-mesh, bands at 7 k-points) to 2.2 min (54 k-points, bands at 27 k-points) on 16 vCPUs (Intel Xeon), summing to 3.6 min.", "r²SCAN+SOC single point with band energies (40 atoms, 3×3×3 k-mesh, bands at 7 k-points): 7.8 min on 16 vCPUs (Intel Xeon).", "Together these used 4.3 vCPU-hours."]}}